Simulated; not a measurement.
{"formula": "CaSe", "space_group": "Fm-3m", "property": "the optical frequencies, with the atoms that move in each", "method": {"name": "lattice dynamics at Γ, starting from the crystal as relaxed in PBE+D3", "program": "our DFT code", "run_in": "PBE+D3", "as_run": ["Our DFT code calculated the vibrations at Γ by perturbation theory in PBE+D3, for the relaxed crystal."], "in_general": "The harmonic frequencies at the zone centre of the primitive cell are calculated in the ground state's own method and magnetic order, for a metal or an insulator. They leave out the longitudinal shift, anharmonicity and the rest of the zone, so they can't show that a crystal is stable. Against 15 or more crystals' measurements, r²SCAN's and HSE06's highest frequency was typically 2 or 3% off, more if soft. Our DFT code gives the force constants, or VASP the forces on displaced atoms, from which our own scripts take them. The scripts impose the crystal's symmetry and the acoustic sum rule, and find the modes."}, "notes": ["Our DFT code calculated the vibrations at Γ by perturbation theory in PBE+D3, for the relaxed crystal."], "structure": {"cell": {"a": 5.87}, "sites": [["Ca", "4a", 0, 0, 0], ["Se", "4b", 0.5, 0.5, 0.5]], "relaxed_in": "PBE+D3", "starting_structure": "a measured one from the Crystallography Open Database"}, "values": {"lowest_optical_vibration_at_Γ_in_cm⁻¹": 186, "highest_vibration_at_Γ_without_the_longitudinal_shift_in_cm⁻¹": 186}, "notes_on_the_results": {"notes": ["Optical vibrations at Γ in cm⁻¹: 186 (×3). Its kinetic energy is 66% Ca and 34% Se. In a polar crystal these are the transverse frequencies.", "Each element's frequency in cm⁻¹, if one of its atoms moved in every primitive cell, all in step, with the other atoms held, as a root mean square over sites and directions: Ca 152 and Se 108. The root mean square of all the frequencies at Γ, with the three acoustic ones as zero, is 132 cm⁻¹."]}, "run_times": {"this_calculation": ["Our DFT code, PBE+D3 DFPT Γ-point phonons with their ground state (2 atoms, 7×7×7 k-mesh): 2 s on 4 vCPUs (Intel Xeon)."]}}